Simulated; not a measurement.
{"formula": "RbK2Pb2F7", "space_group": "C2/m", "property": "electric field gradients and quadrupole couplings", "method": {"name": "r²SCAN", "program": "dft", "known_error": "In our tests on 74 crystals, 83 quadrupole couplings of various elements lay typically 10% from the measured ones, and within 25% four times in five, though small ones can be far off."}, "notes": ["The gradients are for atoms at rest. Vzz is the tensor's principal value of largest size. A coupling is the size of eQVzz/h, for the isotope's tabulated quadrupole moment Q (Stone, IAEA, INDC(NDS)-0833, 2021). A site's number counts its element's sites in the structure's order.", "Spin–orbit coupling is left out, which can move the gradients at and beside Pb. In our tests it moved some heavy elements' by next to nothing, and Bi's in Bi₂Se₃ by over half.", "We haven't compared a gradient at Pb with measurement, so the known error doesn't cover it.", "The remaining notes are on the crystal's structure and ground state.", "Without spin–orbit coupling, the gap in r²SCAN of a halide of Tl or Pb is typically about 10% too narrow.", "With spin–orbit coupling a gap in r²SCAN is usually too narrow, so it needn't be nearer the real one than the gap without."], "values": {"sites": {"Rb": {"Vzz_1e21_V_per_m2": -6.39, "asymmetry": 0.18, "isotope": "87Rb", "quadrupole_coupling_size_MHz": 20.6, "highest_NQR_line_MHz": 10.4}, "K": {"Vzz_1e21_V_per_m2": -3.47, "asymmetry": 0.49, "Vzz_axis": "at 19° to its shortest bond (to F)", "isotope": "39K", "quadrupole_coupling_size_MHz": 5.05, "highest_NQR_line_MHz": 2.63}, "Pb": {"Vzz_1e21_V_per_m2": -12.2, "asymmetry": 0.13}, "F1": {"Vzz_1e21_V_per_m2": 3.77, "asymmetry": 0.08}, "F2": {"Vzz_1e21_V_per_m2": 2.12, "asymmetry": 0.06}, "F3": {"Vzz_1e21_V_per_m2": 5.1, "asymmetry": 0.37}}}, "structure": {"cell": {"a": 5.799, "b": 7.34, "c": 12.19, "beta": 103.31}, "sites": [["Rb", "2a", 0, 0, 0], ["K", "4i", 0.1766, 0, 0.3805], ["Pb", "4i", 0.4101, 0, 0.7932], ["F", "2b", 0, 0.5, 0], ["F", "4i", 0.2793, 0, 0.5943], ["F", "8j", 0.0911, 0.1843, 0.7947]], "relaxed_in": "r²SCAN", "starting_structure": "a calculated one from the Alexandria database"}, "ground_state": {"method": "r²SCAN", "program": "dft", "energy_above_hull_meV_per_atom": 67, "magnetic_order": "none"}, "run_times": {"this_property": ["r²SCAN single point with electric field gradients (12 atoms, 147 k-points): 33 s on 4 vCPUs (Intel Xeon)."]}}